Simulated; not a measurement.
{"step": "CH3CH(CH3)NCH(O)CHNCH(CH3)CH3* → iPr-dad* + O*", "abbreviations": {"iPr-dad": "1,4-diisopropyl-1,4-diazabutadiene, C8H16N2"}, "face": "Ni(111)", "about": "Part of a network of reactions for the thermal atomic layer deposition of Ni on itself. The slab was cut from the crystal at rev-vdW-DF2's lattice (a = 3.497 Å), and is 6.1 Å thick, with its lowest 50% of atoms held. It's a magnet in rev-vdW-DF2, with up to 0.7 μB on an atom, and the learned potentials that proposed its structures take no spin. In rev-vdW-DF2's tests of this slab with Cl, CO and an adatom, a finer k-mesh than the energies' moved an energy of adsorption by up to 0.01 eV (0.8%), a wider cell (where the site was the same) by 0.007 eV (0.4%), and more held layers by 0.01 eV (0.6%), where the percentages are of those energies' mean size. r²SCAN+rVV10 makes the clean slab a stronger magnet than rev-vdW-DF2 does (0.81 μB an atom against 0.65), and can stand apart on it: counted from CH₄ and H₂, it puts a C atom 0.48 eV higher, against at most 0.13 on the pure metals without spin.", "method": "Plane-wave PAW DFT in our DFT code. rev-vdW-DF2 made the structures and vibrations, from starts that learned potentials proposed, and r²SCAN+rVV10, optB88-vdW and RPBE are single points on those structures. optB88-vdW is close kin to rev-vdW-DF2, so their agreement shows little, and RPBE has no dispersion, so it binds large fragments too weakly. A star marks what is adsorbed. Each fragment is alone in its cell on a clean face, where a film that grows is crowded and rough. Energies are electronic, with no zero-point energy unless they say so. The slab is Ni100, with its lowest 50 atoms held, in a cell of 1.32 nm² by 25 Å, with a dipole correction. Its k-mesh is 2×2 shifted for structures and 2×2 shifted for energies, which are extrapolated from a Gaussian smearing of 0.2 eV. Each energy had a search for lower electronic states. rev-vdW-DF2's also tested for a magnet, and the other methods have spin only where it found one. Wavenumbers are with the slab held still, so by the reduced mass the stretch of a bond to one of its atoms is too low, by up to about half where that atom is much the lighter. Reactants and products are each at their lowest found, and apart, from runs that aren't among those timed here. Atoms count as bonded within 1.22 times the sum of their covalent radii plus 0.1 Å, and hollows of different stacking aren't told apart.", "search": "The learned potential PET-MAD began 18 scans and 40 guesses with the bonds half made, and refined the lowest, which it also tried at 24 other places. Another learned potential climbed from 32 copies of the lowest tops. DFT tried 3 of the lowest paths, and a lower one may exist. Moves between sites and conformers are taken to be faster than the step. One calculator jumped between all these structures, which is the likely cause of any warning on its trajectory's energy.", "known_errors": ["Against 15 barriers of small molecules on Ru, Rh, Ir and NiAl, derived from measurements (three are those of functionals that match molecular beams, one of them RPBE), the mean absolute error was 0.41 eV (46% of the mean size) in rev-vdW-DF2, 0.50 (55%) in r²SCAN+rVV10, 0.35 (39%) in optB88-vdW and 0.16 (18%) in RPBE. On average rev-vdW-DF2 put the 7 from the gas 0.56 eV (77%) too low, the 5 splittings on the surface 0.29 eV (31%) too low and the 3 recombinations 0.28 eV (22%) too high. In rev-vdW-DF2, 29 differences between them of over 0.2 eV (0.87 on average) were 58% off, and 86% had the right sign. So rev-vdW-DF2 missed our pass mark (0.2 eV and 25%, with differences under 50% off and 85% right in sign). RPBE met it. Trends between faces are barely tested. No measured case had a halogen, a precursor or a large ligand, or was on Mo or a silicide.", "A random 162 steps were searched again on PET-MAD alone, about three times as hard and from another seed. In rev-vdW-DF2 its top was over 0.1 eV lower (about 14% of a typical barrier) in 24, and that much higher in 11. Only 10 of the lower ones were converged saddles that lead to the products, and those were at most 0.5 eV lower.", "As a test of the program alone, VASP made r²SCAN+rVV10 single points on the same structures for 1099 steps of smaller fragments without spin. Its barriers differed from our DFT code's by a mean 0.004 eV (0.6% of their mean size), and by at most 0.03."], "outcome": "The top is a saddle that was converged on DFT's forces, with a negative curvature along its mode. DFT relaxations from its two sides gave the structures before and after it. Those could stop at 0.05 eV/Å, so either may be a shelf and no true minimum.", "top_above_the_reactants_eV": {"rev-vdW-DF2": 0.42, "r²SCAN+rVV10": 0.41, "optB88-vdW": 0.52, "RPBE": 0.63, "range": "0.22 eV, 44% of their mean size (0.11 eV without RPBE)"}, "reaction_energy_eV": {"rev-vdW-DF2": -1.08, "r²SCAN+rVV10": -1.01, "optB88-vdW": -0.95, "RPBE": -0.96, "range": "0.13 eV, 13% of their mean size (0.13 eV without RPBE)", "signs": "agree"}, "rates": {"about": "By transition-state theory, at kT/h over the highest in free energy of the top and the two sides, with no tunnelling, diffusion or count of equivalent paths. Where two fragments meet, a constant is per site, and is to be multiplied by both coverages. The adsorbate's atoms vibrate harmonically on a rigid slab, with imaginary modes and those under 50 cm⁻¹ raised to that, which understates the entropy of what is loosely bound.", "°C": [200, 300, 400], "forward": {"rev-vdW-DF2_zero_point_change_to_the_top_eV": -0.05, "rev-vdW-DF2_prefactor_over_the_top_at_300_°C_per_s": "6.8e+12", "log10_rate_constant_per_s": {"rev-vdW-DF2": [8.9, 9.6, 10.1], "r²SCAN+rVV10": [8.9, 9.7, 10.2], "optB88-vdW": [7.8, 8.7, 9.4], "RPBE": [6.7, 7.8, 8.6], "range": [2.2, 1.9, 1.6], "range_without_RPBE": [1.1, 1.0, 0.8]}}, "backward": {"rev-vdW-DF2_zero_point_change_to_the_top_eV": -0.03, "rev-vdW-DF2_prefactor_over_the_top_at_300_°C_per_s": "7.3e+12", "log10_rate_constant_per_s": {"rev-vdW-DF2": [-2.9, -0.1, 1.8], "r²SCAN+rVV10": [-2.0, 0.6, 2.4], "optB88-vdW": [-2.6, 0.2, 2.1], "RPBE": [-3.8, -0.9, 1.2], "range": [1.8, 1.5, 1.2], "range_without_RPBE": [0.9, 0.7, 0.6]}}}, "in_rev-vdW-DF2": {"apart": {"CH3CH(CH3)NCH(O)CHNCH(CH3)CH3*": "N to 1 Ni; O to 2 Ni; N to 2 Ni", "iPr-dad*": "N to 2 Ni (×2); C to 1 Ni (×2)", "O*": "O to 3 Ni"}, "along_the_path": {"before": {"eV_against_the_top_on_the_structures_mesh": -0.09, "parting_C14–O16_Å": 1.47, "bonded": "N to 2 Ni (×2); C to 1 Ni; O to 2 Ni"}, "top": {"eV_against_the_top_on_the_structures_mesh": 0.0, "parting_C14–O16_Å": 1.73, "bonded": "N to 2 Ni (×2); C to 1 Ni; O to 3 Ni"}, "after": {"eV_against_the_top_on_the_structures_mesh": -0.79, "parting_C14–O16_Å": 2.88, "bonded": "N to 2 Ni; C to 1 Ni; O to 3 Ni; N to 1 Ni"}}, "at_the_top": {"bonds_to_the_slab_Å": {"N11–Ni(s)": [1.89, 1.96], "C12–Ni(s)": [1.94], "O16–Ni(s)": [1.91, 1.97, 1.99], "N17–Ni(s)": [2.02, 2.05]}, "own_bonds_Å": {"C1–C5": 1.53, "C5–C7": 1.53, "C5–N11": 1.5, "N11–C12": 1.44, "C12–C14": 1.51, "C14–O16": 1.73, "C14–N17": 1.39, "N17–C18": 1.5, "C18–C20": 1.53, "C18–C24": 1.53}, "bader_charge_e": -1.27, "bader_charges_e": {"C1": 0.02, "C5": 0.32, "C7": 0.02, "N11": -0.95, "C12": 0.21, "C14": 0.59, "O16": -0.89, "N17": -1.02, "C18": 0.31, "C20": 0.02, "C24": 0.01}, "work_function_eV": {"clean": 5.34, "with_it": 4.28}, "d_band_centre_of_the_bonded_atoms_when_clean_eV": -1.46, "moment_of_the_cell_μB": {"clean": 64.57, "with_it": 63.47}, "largest_move_of_a_slab_atom_Å": 0.27, "wavenumbers_cm-1": "385i 58 69 69 75 105 122 167 185 209 220 225 239 248 257 296 318 350 379 391 398 436 476 524 527 554 622 678 767 812 867 892 898 902 918 920 926 969 1017 1060 1082 1092 1107 1116 1143 1144 1166 1238 1268 1285 1305 1320 1334 1340 1344 1359 1363 1415 1423 1428 1431 1440 1441 1443 1449 2731 2856 2918 2925 2929 2937 2942 2971 2985 2994 3001 3005 3006 3012 3013 3019", "structure_Å": "C1 0.00 0.00 3.58; H2 -0.56 -0.69 2.94; H3 -0.71 0.67 4.10; H4 0.53 -0.58 4.35; C5 1.01 0.79 2.76; H6 1.72 0.08 2.29; C7 1.83 1.76 3.61; H8 2.51 2.36 2.99; H9 1.19 2.43 4.20; H10 2.44 1.18 4.33; N11 0.36 1.48 1.60; C12 -0.73 2.40 1.80; H13 -1.53 2.02 2.46; C14 -0.35 3.81 2.19; H15 0.02 3.93 3.23; O16 1.15 4.01 1.34; N17 -1.18 4.82 1.74; C18 -1.33 5.99 2.66; H19 -1.72 6.82 2.02; C20 -2.41 5.68 3.69; H21 -2.59 6.55 4.34; H22 -3.35 5.41 3.19; H23 -2.11 4.84 4.33; C24 -0.03 6.49 3.30; H25 -0.22 7.45 3.79; H26 0.35 5.80 4.07; H27 0.75 6.64 2.54; Ni(s) 1.32 2.49 0.22; Ni(s) -0.03 0.44 0.07; Ni(s) -1.32 2.53 -0.04; Ni(s) -0.04 4.89 0.04; Ni(s) 2.49 4.79 0.09; Ni(s) -2.46 4.73 0.18"}}, "notes": ["Whatever has over nine atoms other than H is in a wider cell than the rest. Each energy is taken against its own cell's clean slab."], "doubts": ["Some of these results are doubtful; see the notes after them."], "notes_on_the_results": {"doubts": ["The top changes the cell's moment by -1.1 μB in rev-vdW-DF2, but by +1.0 in r²SCAN+rVV10, so their magnetic states may differ."]}, "run_times": ["a search for a fragment's poses with the learned potential PET-MAD (127 atoms): 1,290 s on 16 vCPUs (AMD EPYC).", "a search for a step's saddles with the learned potential PET-MAD (127 atoms): 2,827 s on 16 vCPUs (Intel Xeon).", "rev-vdW-DF2 search for a saddle and its ends in our DFT code, with the learned potential PET-MAD choosing the steps (127 atoms): 4,020 s on 16 vCPUs (AMD EPYC).", "rev-vdW-DF2 relaxation of a slab in our DFT code (100 atoms): 535 s on 16 vCPUs (Intel Xeon).", "rev-vdW-DF2 single point on a slab in our DFT code, with a search for lower electronic states, 3 runs (100 to 127 atoms): 339 to 577 s each on 16 vCPUs (AMD EPYC, Intel Xeon).", "r²SCAN+rVV10 single point on a slab in our DFT code, with a search for lower electronic states, 2 runs (100 to 127 atoms): 732 to 835 s each on 16 vCPUs (AMD EPYC, Intel Xeon).", "optB88-vdW single point on a slab in our DFT code, with a search for lower electronic states, 2 runs (100 to 127 atoms): 526 to 1,022 s each on 16 vCPUs (Intel Xeon).", "RPBE single point on a slab in our DFT code, with a search for lower electronic states, 2 runs (100 to 127 atoms): 389 to 401 s each on 16 vCPUs (AMD EPYC, Intel Xeon).", "searches for saddles and their ends with a learned potential, and not DFT (127 atoms): 19 s on one shared H100.", "rev-vdW-DF2 force constants of an adsorbate by finite differences in our DFT code, 5 runs (127 atoms): 1,374 to 3,352 s each on 16 vCPUs (AMD EPYC, Intel Xeon)."]}